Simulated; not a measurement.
{"formula": "Ca2Bi2O5", "space_group": "P-1", "property": "lattice thermal conductivity", "of": {"temperature_K": 300}, "method": {"name": "the phonons' Boltzmann equation by relaxation times, with three-phonon and isotope scattering, and wave-like tunnelling between branches, on forces from r²SCAN", "program": "The DFT code and phono3py 4.13, with our own scripts for the force constants", "known_error": "In our tests near 300 K, some in PBEsol, crystals that were too anharmonic for this method or had imaginary modes came out at 0.3 to 4 times the measured value."}, "notes": ["The crystal is taken as perfectly ordered, and any mixing of its elements on one kind of site, as in a solid solution, would usually lower the conductivity, and greatly if their masses differ widely.", "An element's sites are numbered in the order in which the structure lists them.", "Wavevectors q are in the reciprocal axes of the conventional cell.", "The vibrations are calculated without spin–orbit coupling, which can shift them with such heavy atoms."], "caution": "Some of these results are doubtful; see the notes after them.", "values": {"conductivity_W_per_m_K": null}, "structure": {"cell": {"a": 10.112, "b": 10.165, "c": 10.524, "alpha": 107.45, "beta": 116.87, "gamma": 93.32}, "sites": [["Ca", "2i", 0.0232, 0.4407, 0.3368], ["Ca", "2i", 0.071, 0.6709, 0.161], ["Ca", "2i", 0.1552, 0.9101, 0.9771], ["Ca", "2i", 0.2992, 0.2841, 0.1855], ["Ca", "2i", 0.3947, 0.653, 0.4848], ["Ca", "2i", 0.3993, 0.8426, 0.8538], ["Bi", "2i", 0.0727, 0.8116, 0.5341], ["Bi", "2i", 0.189, 0.0734, 0.3326], ["Bi", "2i", 0.2507, 0.1655, 0.8215], ["Bi", "2i", 0.2926, 0.5572, 0.0138], ["Bi", "2i", 0.3484, 0.4248, 0.6478], ["Bi", "2i", 0.4793, 0.9305, 0.3051], ["O", "2i", 0.0248, 0.0636, 0.7223], ["O", "2i", 0.0722, 0.5858, 0.9231], ["O", "2i", 0.1029, 0.1203, 0.1382], ["O", "2i", 0.12, 0.4239, 0.5786], ["O", "2i", 0.1362, 0.769, 0.7366], ["O", "2i", 0.152, 0.6708, 0.4081], ["O", "2i", 0.1949, 0.3403, 0.9668], ["O", "2i", 0.2228, 0.8829, 0.22], ["O", "2i", 0.3015, 0.959, 0.6773], ["O", "2i", 0.3254, 0.4049, 0.4339], ["O", "2i", 0.3315, 0.0897, 0.9968], ["O", "2i", 0.3251, 0.606, 0.232], ["O", "2i", 0.3991, 0.8324, 0.0724], ["O", "2i", 0.4286, 0.1331, 0.3409], ["O", "2i", 0.441, 0.638, 0.7257]], "relaxed_in": "r²SCAN", "starting_structure": "a calculated one from the Materials Project"}, "ground_state": {"method": "r²SCAN", "program": "dft", "energy_above_hull_meV_per_atom": 7, "magnetic_order": "none"}, "notes_on_the_results": {"notes": ["The conductivity isn't settled, since the fitted force constants give imaginary phonons, among them one of 4i cm⁻¹ at q = (0, 1/2, 0) (in the Brillouin zone of P-1), with 56% of its kinetic energy on Bi (19% on Bi4 and 13% on Bi5), 24% on O and 20% on Ca, which may be the fit's error or a real instability.", "With the imaginary modes simply left out, phono3py gives 0.84 W/(m K) at 300 K, as a mean over directions, with principal values from 0.65 to 1.0. That is by relaxation times and tunnelling, and without four-phonon scattering. It may be far off, and counts as no value. In our test in DFT, five real crystals with modes of up to 110i cm⁻¹ came out at 0.3 to 1.9 times their measured conductivities.", "Its harmonic spectrum, by frozen waves, leaves it unsettled whether any mode is imaginary. The lowest came out at 5i cm⁻¹ at q = (0, 1/2, 0).", "The remaining notes are on the crystal's structure and ground state.", "Learned potentials relaxed some other structures of this formula and put them higher, and DFT didn't calculate them, so one may still be lower.", "Without spin–orbit coupling, a wide gap in r²SCAN of an oxide of Bi is typically within about 10% of the measured edge of absorption."]}, "run_times": {"this_property": ["Drawing of randomly displaced supercells: 15 s on 4 vCPUs (AMD EPYC).", "r²SCAN single point, 146 runs: from 18 s (216 atoms, 1 k-point) to 2.5 min (270 atoms, 4 k-points) on 16 vCPUs, summing to 1.8 h.", "r²SCAN DFPT permittivity and Born charges with their ground state (54 atoms, 18 k-points, further k-points of its own for the field's response): 1.8 min on 16 vCPUs (AMD EPYC).", "phono3py, harmonic phonons, after a fit of force constants to given forces (54 atoms, 125 q-points): 2.1 h on 16 vCPUs (Intel Xeon).", "phono3py, phonon Boltzmann transport by relaxation times with three-phonon scattering, after a fit of force constants to given forces (54 atoms, 125 q-points): 2.3 h on 16 vCPUs (Intel Xeon).", "Together these used 99 vCPU-hours."]}}